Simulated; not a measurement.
{"step": "O–H → bare O + H on a nearby anion", "site": "a dangling bond on O, backed by one Ge", "place": "5.0 Å into the amorphous GeO₂ from interface 2, Ge(001) under GeO₂", "stack": "GeO₂ on Ge(001)", "series": ["the step X–H → bare X + H on a nearby anion (X is the site's own atom), at the dangling bonds in a stack of GeO₂ on Ge(001)"], "model": "The clean cell has 193 atoms and is 11.4 × 11.4 Å in the plane. It repeats 18 Å of Ge and 11 Å of amorphous GeO₂, with no vacuum. In the plane the Ge has r²SCAN's lattice constant (a = 5.677 Å). The film is one small, fully bonded network of about 3.6 g/cm³, which stands in for the glass. The channel's atoms with one, two and three bonds to O number 4, 4 and 0 at interface 1, and 1, 4 and 3 at interface 2. The cell is one of 48 networks that were annealed by switching bonds under a model of springs, with six H atoms on chosen sorts of site. The learned potential PET-MAD relaxed the lowest, and r²SCAN chose among eight for a low energy, a clean gap, a small field in the channel and a usual density. The cell was aged until 47 anneals and pushes with PET-MAD proposed nothing that r²SCAN put 0.01 eV lower. r²SCAN then relaxed its atoms and its period. A real interface has many local structures, and this is only one.", "method": "Plane-wave PAW DFT in our DFT code, with waves that fade out about a cutoff of 510 eV and end at 561, the one k-point (¼, ¼, ¼) and 0.01 eV of Gaussian smearing. A model of springs sketched routes for this step, with its possible partners and the sides from which they meet. A learned potential followed those, and proposed 3 routes. The meta-GGA r²SCAN took a single point at each one's top, and relaxed the ends of the lowest 2, with all atoms free in a fixed lattice. It ran a climbing-image nudged elastic band of five inner images on 2 of them, and the one with about the lowest top is given, with a preference for the named bonds and for low ends. The screened hybrid HSE06 then relaxed that route's ends and band again. The values in the double range-separated hybrid HISS are single points on HSE06's structures. The values in the GGA RPBE are single points on r²SCAN's structures. The periodic images of each stage's fitted dipole are removed by this study's own model of layered dielectrics. Every functional's start, top and end were solved with a search for lower electronic states. This is one step at one site of one model, and another mechanism can be lower. The energies have no vibrations, tunnelling or temperature.", "known_errors": "Against 10 measured activation energies of H₂'s reaction with dangling bonds and of the H's loss, with zero-point terms, HSE06 was 0.35 eV off on average (16% of their size). That missed our marks, but beat predicting no change between like cases. The others' mean misses were: HISS 0.36 eV (17%), r²SCAN 0.39 eV (18%). At the Si and Ge of a channel, its barriers counted from H₂ in the gas were on average 0.33 eV too low (21%), and its energies to free an H atom 0.48 eV too high (18%). Some of the measured barriers count from H₂ dissolved in the oxide, which could move that first error by 0.1 eV (6%) either way. Those are all in Si, SiGe, SiC or SiO₂, and no other material's, passivant's or step's energy was checked. In 162 cases drawn at random, a wider search from another seed found a top over 0.1 eV lower in r²SCAN for 11, by up to 1.05 eV (65% of its barrier). In 124 cases, VASP's r²SCAN barrier on the same structures differed by 0.01 eV on average (0.9%).", "conventions": "The reaction energy is the end's less the start's. Each is this route's own local minimum, with the reactants or the products side by side, and their lowest form can lie well under it. Atoms keep their numbers in the clean stack, but for added ones and the site's own H, which follow those, and z runs across the layers. Each near atom is given in one periodic image, so a bond may cross the cell's edge. An IAO charge is an atom's charge in our DFT code's intrinsic atomic orbitals.", "bonds_in_HSE06": {"broken": ["O105–H194"], "formed": ["O140–H194"]}, "barrier_eV": {"HSE06": 1.97, "HISS": 2.17, "r²SCAN": 1.87, "RPBE": 1.74}, "reverse_barrier_eV": {"HSE06": 0.21, "HISS": 0.22, "r²SCAN": 0.23, "RPBE": 0.28}, "reaction_energy_eV": {"HSE06": 1.76, "HISS": 1.95, "r²SCAN": 1.64, "RPBE": 1.46}, "agreement_of_the_functionals": {"spread_of_the_barrier": "0.43 eV, or 22% of HSE06's barrier", "all_give_the_reaction_energy_one_sign": true}, "paths": {"HSE06": {"distance_along_it_angstrom": [0.0, 0.8, 1.45, 2.3, 3.08, 3.57, 4.06], "uncorrected_energy_eV": [0.0, 0.07, 0.14, 0.48, 1.97, 1.79, 1.76], "lengths_angstrom": {"O105–H194": [0.96, 0.96, 0.96, 0.97, 1.46, 2.09, 2.38], "O140–H194": [3.07, 2.75, 2.53, 1.99, 1.1, 0.98, 0.98]}}, "r²SCAN": {"distance_along_it_angstrom": [0.0, 0.72, 1.56, 2.3, 3.09, 3.61, 4.15], "uncorrected_energy_eV": [0.0, 0.05, 0.15, 0.44, 1.87, 1.67, 1.64], "lengths_angstrom": {"O105–H194": [0.97, 0.97, 0.97, 0.98, 1.46, 2.13, 2.4], "O140–H194": [3.06, 2.78, 2.46, 2.01, 1.11, 0.99, 0.99]}}}, "hydrogen's_vibrations_in_r²SCAN": {"moving_atoms_with_all_others_held": ["H194"], "harmonic_modes_per_cm": {"start": [296, 878, 3664], "top": ["781i", 978, 2022], "end": [687, 1140, 3258]}, "zero_point_energy_to_add_eV": {"barrier": {"H": -0.114, "D": -0.081}, "reverse_barrier": {"H": -0.129, "D": -0.091}, "reaction_energy": {"H": 0.015, "D": 0.011}}}, "rates": {"about": "Estimates as (kT/h) exp(−barrier/kT), with any zero-point term above, and with no entropy or tunnelling. They are for atoms that already lie as at that end, so the supply of a reactant isn't in them. A barrier under 0.15 eV has none, nor has a path with no top between its ends, or an end that is held or that lies over a dip. The isotope ratio is from the harmonic partition functions of the modes above. An error of 0.1 eV is a factor of 18 at 125 °C, and of 6 at 400 °C.", "forward at 125 °C": {"log10_per_second": {"HSE06": -10.6, "HISS": -13.1, "r²SCAN": -9.3, "RPBE": -7.7}, "spread_in_decades": 5.4, "rate_over_that_with_D_for_every_moving_H": 3.3}, "forward at 400 °C": {"log10_per_second": {"HSE06": -0.7, "HISS": -2.2, "r²SCAN": 0.0, "RPBE": 1.0}, "spread_in_decades": 3.2, "rate_over_that_with_D_for_every_moving_H": 2.3}, "reverse at 125 °C": {"log10_per_second": {"RPBE": 11.0}, "rate_over_that_with_D_for_every_moving_H": 3.3}, "reverse at 400 °C": {"log10_per_second": {"RPBE": 12.0}, "rate_over_that_with_D_for_every_moving_H": 2.2}}, "electrons_in_HSE06": {"gap of Ge, eV": 0.67, "start": {"iao_charges": {"H194": 0.42, "O105": -0.81, "O140": -0.85}}, "top": {"iao_charges": {"H194": 0.4, "O105": -0.88, "O140": -0.78}, "localised orbitals over the valence edge of Ge": [{"eV": -2.45, "spin": "both", "filling": 1.0, "largest_shares": {"O105": 0.38, "O140": 0.06}}, {"eV": -2.31, "spin": "both", "filling": 1.0, "largest_shares": {"O105": 0.69}}]}, "end": {"iao_charges": {"H194": 0.41, "O105": -0.9, "O140": -0.74}, "localised orbitals over the valence edge of Ge": [{"eV": -1.9, "spin": "both", "filling": 1.0, "largest_shares": {"O105": 0.78}}, {"eV": -1.74, "spin": "both", "filling": 1.0, "largest_shares": {"O105": 0.73}}]}}, "ends_in_HSE06": {"start": [{"atom": "H194", "bonds_angstrom": {"O105": 0.961}}, {"atom": "O105", "bonds_angstrom": {"H194": 0.961, "Ge107": 1.736}, "bond_angles_degrees": [115.8]}, {"atom": "O140", "bonds_angstrom": {"Ge116": 1.73, "Ge107": 1.739}, "bond_angles_degrees": [148.8]}], "end": [{"atom": "H194", "bonds_angstrom": {"O140": 0.983}}, {"atom": "O105", "bonds_angstrom": {"Ge107": 1.64}}, {"atom": "O140", "bonds_angstrom": {"H194": 0.983, "Ge116": 1.803, "Ge107": 2.04}, "bond_angles_degrees": [97.8, 109.3, 150.5]}]}, "near_atoms_in_HSE06_angstrom": {"start": {"H194": [2.23, -0.4, -0.23], "O140": [-0.72, -0.46, 0.64], "O105": [1.72, -1.11, -0.63], "Ge107": [0.42, -1.74, 0.34], "O190": [0.03, 2.29, -0.4], "Ge116": [-1.82, 0.32, 1.72], "O138": [-2.33, -1.28, -1.71], "O189": [-0.37, -2.99, -0.59], "O180": [1.11, -2.46, 1.76], "O137": [-2.12, 1.4, -2.17], "O168": [-0.85, 1.13, 2.94], "Ge109": [1.5, 2.95, 0.28], "Ge129": [-1.26, 2.73, -1.5], "O153": [-3.0, 1.26, 0.85], "O163": [1.38, 2.71, 2.01], "O136": [2.98, 2.16, -0.3], "O149": [-2.67, -0.97, 2.54], "Ge114": [-1.77, -2.92, -1.63], "O135": [1.2, -2.42, -3.22], "Ge115": [0.93, -1.04, -4.23], "O144": [2.17, 0.16, -4.0], "O155": [4.19, -0.46, -2.11], "Ge112": [4.88, -2.06, -2.16], "O157": [5.29, -2.44, -0.53]}, "top, those over 0.1 Å from the start": {"H194": [0.0, 0.0, 0.0], "O105": [1.13, -0.62, -0.68], "Ge107": [0.47, -1.89, 0.2], "O189": [-0.5, -3.15, -0.5], "O180": [1.23, -2.57, 1.6]}, "end, those over 0.1 Å from the start": {"H194": [-0.26, 0.38, 0.12], "O140": [-0.69, -0.33, 0.65], "O105": [1.51, -0.91, -0.82], "Ge107": [0.57, -1.85, 0.14], "O190": [0.02, 2.17, -0.4], "Ge116": [-1.89, 0.4, 1.78], "O189": [-0.57, -3.06, -0.43], "Ge114": [-1.86, -2.93, -1.59], "O135": [1.11, -2.49, -3.25]}}, "other_routes_in_r²SCAN": ["Its top lies 0.18 eV over the given one's."], "run_times": ["r²SCAN relaxation in our DFT code (193 atoms): 119 s on 16 vCPUs (AMD EPYC).", "r²SCAN single point with a search for lower states in our DFT code, 4 runs (193 atoms): 159 to 344 s each on 16 vCPUs (AMD EPYC, Intel Xeon).", "sketches of the reaction's routes from a model of springs: 3 s on 2 vCPUs (Intel Xeon).", "searches for saddles and their ends with a learned potential, and not DFT (193 atoms): 17 s on one shared H100.", "r²SCAN single point in our DFT code, 3 runs (193 atoms): 83 to 121 s each on 16 vCPUs (Intel Xeon 6975P-C, Intel Xeon Platinum 8488C).", "r²SCAN relaxation of a reaction's end in our DFT code, 4 runs (193 atoms): 152 to 363 s each on 16 vCPUs (AMD EPYC 9755, Intel Xeon, Intel Xeon 6975P-C).", "r²SCAN elastic band in our DFT code, 2 runs (193 atoms): 612 to 687 s each on 32 vCPUs (AMD EPYC).", "HSE06 relaxation in our DFT code (193 atoms): 317 s on 32 vCPUs (AMD EPYC).", "HSE06 single point with a search for lower states in our DFT code (193 atoms): 48 s on one H200.", "HSE06 relaxation of a reaction's end in our DFT code, 2 runs (193 atoms): 352 to 367 s each on 32 vCPUs (AMD EPYC 9755).", "HSE06 elastic band in our DFT code (193 atoms): 5,172 s on 32 vCPUs (AMD EPYC 9755).", "HSE06 single point with a search for lower states in our DFT code, 3 runs (193 atoms): 42 to 43 s each on one H100.", "HISS single point with a search for lower states in our DFT code, 3 runs (193 atoms): 56 to 57 s each on one H100.", "HISS single point with a search for lower states in our DFT code (193 atoms): 60 s on one H200.", "RPBE single point with a search for lower states in our DFT code, 4 runs (193 atoms): 150 to 355 s each on 16 vCPUs (AMD EPYC, AMD EPYC 9755, Intel Xeon).", "r²SCAN displacements of hydrogen in our DFT code, 3 runs (193 atoms): 306 to 448 s each on 16 vCPUs (AMD EPYC 9755, Intel Xeon)."]}